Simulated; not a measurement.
{"formula": "Mg4HgS5", "space_group": "R3m", "property": "Seebeck coefficient against doping and temperature", "of": {"carriers": "electrons"}, "method": {"name": "Boltzmann equation at a constant relaxation time, on HSE06's bands with spin–orbit coupling, as our own script fitted them to its levels and r²SCAN's", "program": "The DFT code and BoltzTraP2 26.3.1", "known_error": "In our only tests with gaps over 1 eV in r²SCAN, on three oxides and TiCoSb, whose gaps reach 2.2 eV, it fell short of all 14 measured coefficients, typically by a third. Our checks add no k-points between the lines that a note describes, so a value can occasionally be off by several times what they show, above all where many bands cross near an edge, as in a supercell."}, "notes": ["Each mass is that of one parabolic band with as many electrons and the same conductivity or Seebeck coefficient.", "The values without an axis are for grains of all orientations side by side.", "While one sign of carrier conducts, the coefficient depends on how the relaxation time changes with energy, and not on its length. The second set of values has scattering in proportion to the density of states, which in doped crystals missed measurements by more, nearly always falling short, and sometimes had the wrong sign.", "The highest power factor is sought among the dopings of 10¹⁷ to 10²¹ per cm³ that give the coefficient the carriers' own sign, and leave the Fermi level within 0.5 eV of the gap.", "Doping only moves the Fermi level in the static crystal's bands, which is crude at 10²¹ per cm³. Phonon drag and polarons are left out, and whether the crystal can be so doped or so heated isn't calculated.", "The remaining notes are on the crystal's structure and ground state.", "The gap in r²SCAN is typically 20 to 30% too narrow, by our tests."], "caution": "Some of these results are doubtful; see the notes after them.", "values": {"net_doping_per_cm3": [1e+18, 1e+19, 1e+20, 1e+21], "seebeck_coefficient_microvolt_per_K": {"300 K": [-335, -155, -40, null], "600 K": [-428, -236, -76, null], "900 K": [-478, -282, -105, null]}, "seebeck_coefficient_with_scattering_by_density_of_states_microvolt_per_K": {"300 K": [-281, -106, -31, null], "600 K": [-372, -185, -57, null], "900 K": [-429, -237, -80, null]}, "seebeck_coefficient_by_axis_microvolt_per_K": {"a": {"300 K": [-339, -160, -43, null], "600 K": [-435, -243, -80, null], "900 K": [-485, -289, -109, null]}, "c": {"300 K": [-315, -129, 4, null], "600 K": [-381, -185, -11, null], "900 K": [-417, -219, -30, null]}}, "conductivity_over_relaxation_time_1e18_per_ohm_m_s": {"300 K": [0.098, 0.94, 7.2, null], "600 K": [0.087, 0.85, 7.0, null], "900 K": [0.079, 0.78, 6.7, null]}, "conductivity_over_relaxation_time_by_axis_1e18_per_ohm_m_s": {"a": {"300 K": [0.12, 1.2, 10, null], "600 K": [0.11, 1.1, 9.9, null], "900 K": [0.11, 1.1, 9.5, null]}, "c": {"300 K": [0.051, 0.45, 1.3, null], "600 K": [0.035, 0.31, 1.2, null], "900 K": [0.025, 0.23, 1.0, null]}}, "fermi_level_above_the_conduction_band_bottom_eV": {"300 K": [-0.03, 0.04, 0.23, null], "600 K": [-0.13, 0.0, 0.22, null], "900 K": [-0.25, -0.06, 0.21, null]}, "conductivity_mass_in_electron_masses": {"300 K": [0.29, 0.3, 0.39, null], "600 K": [0.32, 0.33, 0.4, null], "900 K": [0.36, 0.36, 0.42, null]}, "seebeck_mass_in_electron_masses": {"300 K": [0.29, 0.3, 0.29, null], "600 K": [0.3, 0.3, 0.28, null], "900 K": [0.29, 0.29, 0.27, null]}, "highest_power_factor_over_relaxation_time_1e10_W_per_m_K2_s": {"300 K": 2.3, "600 K": 5.7, "900 K": 8.6}, "doping_at_that_power_factor_per_cm3": {"300 K": 2e+19, "600 K": 3e+19, "900 K": 4e+19}, "seebeck_coefficient_at_that_power_factor_microvolt_per_K": {"300 K": -128, "600 K": -152, "900 K": -163}, "gap_of_these_bands_eV": 2.28}, "structure": {"cell": {"a": 4.044, "c": 49.432}, "sites": [["Mg", "3a", 0, 0, 0], ["Mg", "3a", 0, 0, 0.1969], ["Mg", "3a", 0, 0, 0.3988], ["Mg", "3a", 0, 0, 0.7978], ["Hg", "3a", 0, 0, 0.597], ["S", "3a", 0, 0, 0.1472], ["S", "3a", 0, 0, 0.3492], ["S", "3a", 0, 0, 0.5454], ["S", "3a", 0, 0, 0.7482], ["S", "3a", 0, 0, 0.9505]], "relaxed_in": "r²SCAN", "starting_structure": "a calculated one from the Alexandria database"}, "ground_state": {"method": "r²SCAN", "program": "dft", "energy_above_hull_meV_per_atom": 38, "magnetic_order": "none"}, "notes_on_the_results": {"notes": ["The bands are r²SCAN's, corrected by a fit to HSE06's own levels at 50 k-points. Near the edges the fit misses a point that is left out of it by about 3 meV, on average.", "The bands have a gap of 2.28 eV, against a gap of 1.69 eV in r²SCAN with spin–orbit coupling.", "The sums count the calculated bands' states within 1.2 eV of the band edges, with BoltzTraP2's limit on the Fermi function's argument (fd._FD_XMAX) set to 60. For the second set, our script finds the mean squared velocity at each energy in bins of 0.005 meV, on up to eight randomly shifted k-meshes.", "BoltzTraP2 interpolated the bands from 453 k-points that symmetry leaves distinct, and misses further points near the edges by about 1 meV. The crystal's lattice planes lie up to 16.5 Å apart, so each k-point near a band edge was put on a line of 16 across the zone, at right angles to those planes. As a check, the sums were repeated with lines of half as many, and with a Fourier series that is smoother from one line to the next, each time with other random shifts. That changes the given tables of Seebeck coefficients and conductivities by 1% or less, with a coefficient's size taken as at least 86 μV/K and at most 500.", "A null Seebeck coefficient at one doping is where the Fermi level would lie over 0.5 eV beyond the gap, which wasn't calculated."]}, "run_times": {"this_property": ["r²SCAN+SOC single point with band energies, 8 runs (10 atoms, 49 k-points): from 9 s (bands at 21 k-points) to 77 s (bands at 122 k-points) on 16 vCPUs, summing to 4.8 min.", "r²SCAN+SOC single point with band energies (10 atoms, 49 k-points, bands at 4 k-points): 24 s on 4 vCPUs (AMD EPYC).", "Gaussian-process model of a hybrid's correction to the bands, 3 runs: 1 s each on 4 vCPUs (AMD EPYC), summing to 3 s.", "HSE06+SOC single point with band energies, 2 runs (10 atoms, 16 k-points, light settings): 4.0 min (bands at 20 k-points) and 4.7 min (bands at 26 k-points) on 16 vCPUs (AMD EPYC).", "BoltzTraP2, band interpolation and Boltzmann transport, 3 runs (10 atoms, 8 bands): from 29 s (237 irreducible k-points) to 33 s (453 irreducible k-points) on 4 vCPUs (Intel Xeon), summing to 94 s.", "Together these used 3.7 vCPU-hours."]}}